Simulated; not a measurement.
{"formula": "V4Ru5Ga", "space_group": "P4/mmm", "property": "relaxed structure and formation energy", "method": {"name": "r²SCAN", "program": "dft", "known_error": "On magnetic metals in our tests, it missed measured formation enthalpies by 0.08 eV per atom and volumes by 2% on average. Its competing phases and elements may have used any of our builds. Put on one zero, their energies agreed within 0.13 meV per atom in nine of ten, but about one magnetic run in fifty ended in another state."}, "notes": ["A learned potential took the relaxation's first steps, and DFT finished it. No distortion of lower symmetry was looked for, except any that an order of spins or orbitals brings, so the crystal may be unstable against one.", "The hull is built from a list of measured and predicted phases of these elements, in the same method. Most of those were relaxed by a learned potential and then loosely by DFT, which in a few left the potential's cell as it was.", "In our tests the cohesive energies of 22 transition metals missed by 0.4 eV per atom on average, and a compound carries its elements' errors in proportion.", "The states at the Fermi level are averaged over about 0.1 eV.", "A label such as V1 counts that element's sites, in the structure's order.", "The formation energy is relative to bcc V, hcp Ru and α-Ga.", "Our list of phases has no other structure of this formula, so none was compared.", "r²SCAN can give a metal moments that are too large, or that the real one lacks, and can choose the wrong order."], "caution": "Some of these results are doubtful; see the notes after them.", "values": {"formation_energy_eV_per_atom": -0.383, "energy_above_hull_meV_per_atom": 35, "cohesive_energy_eV_per_atom": 5.68, "band_gap_eV": 0.0, "states_at_fermi_level_per_eV_per_atom": 0.81, "unenhanced_sommerfeld_coefficient_mJ_per_K2_per_mol_of_atoms": 1.9, "density_g_per_cm3": 9.65, "volume_Å3_per_atom": 13.41, "magnetic_order": "ferromagnetic", "kind_of_order_is_decided_in_this_method": false, "net_moment_μB_per_formula_unit": 2.4, "dimensions_of_bonding": 3, "is_polar": false, "nearest_neighbours_Å": {"V–Ru": 2.54, "Ru–Ga": 2.62}, "neighbours": {"V1": "8 Ru (4 at 2.56 and 4 at 2.60 Å) and 6 V (4 at 2.99, 1 at 3.01 and 1 at 3.02 Å)", "V2": "8 Ru (4 at 2.54 and 4 at 2.64 Å), 1 Ga at 2.95 Å and 5 V (4 at 2.99 and 1 at 3.02 Å)", "Ru1": "8 V at 2.60 Å and 6 Ru (2 at 2.95 and 4 at 2.99 Å)", "Ru2": "8 V (4 at 2.56 and 4 at 2.64 Å) and 6 Ru (1 at 2.95 and 5 at 2.99 Å)", "Ru3": "4 V at 2.54 Å, 4 Ga at 2.62 Å and 6 Ru (5 at 2.99 and 1 at 3.08 Å)", "Ga": "8 Ru at 2.62 Å, 2 V at 2.95 Å and 4 Ga at 2.99 Å"}, "lowest_mixture_of_other_formulas": [{"formula": "Ru2VGa", "space_group": "Fm-3m", "share_of_atoms": 0.4, "formation_energy_eV_per_atom": -0.554, "structure_is_from": "the Materials Project"}, {"formula": "V5Ru3", "space_group": "Cmmm", "share_of_atoms": 0.3, "formation_energy_eV_per_atom": -0.367, "structure_is_from": "Alexandria"}, {"formula": "V3Ru5", "space_group": "Pbam", "share_of_atoms": 0.3, "formation_energy_eV_per_atom": -0.29, "structure_is_by_analogy": true}], "energy_above_that_mixture_meV_per_atom": 35}, "structure": {"cell": {"a": 2.993, "c": 14.966}, "sites": [["V", "2g", 0, 0, 0.1007], ["V", "2g", 0, 0, 0.3028], ["Ru", "1c", 0.5, 0.5, 0], ["Ru", "2h", 0.5, 0.5, 0.1972], ["Ru", "2h", 0.5, 0.5, 0.3969], ["Ga", "1b", 0, 0, 0.5]], "relaxed_in": "r²SCAN", "before_relaxation": {"source": "a calculated one from the Alexandria database", "space_group": "P4/mmm", "cell": {"a": 3.005, "c": 15.128}, "sites": [["V", "2g", 0, 0, 0.1015], ["V", "2g", 0, 0, 0.3023], ["Ru", "1c", 0.5, 0.5, 0], ["Ru", "2h", 0.5, 0.5, 0.1967], ["Ru", "2h", 0.5, 0.5, 0.3968], ["Ga", "1b", 0, 0, 0.5]]}}, "notes_on_the_results": {"notes": ["The magnetic order is undecided, since the lowest states are too close to rank with confidence."]}, "run_times": {"relaxation_and_ground_state": ["The learned potential PET-OMat, first guess at the structure, which DFT may not use (10 atoms): 10 s on 4 vCPUs (AMD EPYC).", "r²SCAN single point, 11 runs (10 atoms): from 11 s (64 k-points, spin-polarised) to 39 s (676 k-points, spin-polarised) on 4 vCPUs (AMD EPYC), summing to 3.9 min.", "r²SCAN single point, 9 runs (spin-polarised): from 11 s (20 atoms, 162 k-points, light settings) to 62 s (20 atoms, 200 k-points, light settings) on 16 vCPUs, summing to 5.2 min.", "r²SCAN relaxation, 4 runs (10 atoms, spin-polarised): from 16 s (324 k-points, 5 steps) to 57 s (324 k-points, 8 steps) on 16 vCPUs, summing to 1.9 min.", "r²SCAN single point (10 atoms, 324 k-points, spin-polarised, light settings): 6.7 min on 4 vCPUs (AMD EPYC).", "r²SCAN single point, 13 runs (20 atoms, spin-polarised, light settings): from 32 s (196 k-points) to 5.1 min (200 k-points) on 16 vCPUs (AMD EPYC), summing to 23 min.", "r²SCAN single point with band energies (10 atoms, 676 k-points, bands at 169 k-points, spin-polarised): 22 s on 16 vCPUs (AMD EPYC).", "Together these used 8.8 vCPU-hours."]}}